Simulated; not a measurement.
{"material": "amorphous SiO₂/largely crystalline HfO₂ with an oxide layer of 50% Ba and 50% Yb", "family": "dipole layers between amorphous silica and largely crystalline hafnia", "design": {"dopant": "Ba", "codopant": "Yb", "share": 50}, "added_cations_1e14_per_cm2": {"Ba": 3.63, "Yb": 3.63}, "method": "Learned potentials made this structure. NEP89 quenched the two films, and PET-MAD relaxed them, and then, with every mass set to 25 u, melted the middle of the stack at 5000 K, held it at 3200 K for 4.5 ps, cooled it to 1400 K in 9 ps and then to 100 K, and relaxed it. r²SCAN in VASP at 420 eV (PAW, Γ point, dipole correction) then relaxed it for up to 12 steps, towards 0.12 eV/Å. Atoms tagged 0 stayed where the potentials put them, and those tagged 2 moved as one body. A threshold shift is the vacuum step of a blank, which is the same stack with a layer of HfO₂, less this stack's. The learned potential is poor for open 4f shells, so it melted Lu in place of Yb, and only the DFT relaxation tells the two apart. There Yb is trivalent, with its 4f electrons held in the core, so their levels are left out of the gap. Our DFT code has no PAW file of Eu, Gd or Yb with 4f in the core, so VASP calculated these cells. The undoped ones are our DFT code's.", "check_against_measurements": "This method missed its check: for six elements, differences between mean shifts were 0.32 V off, where 0.25 was allowed and predicting no change gives 0.44. That supports a large change's direction, and not its size. The other quantities are unchecked. No measured shift was compared for Ba. No measured shift was compared for Yb.", "limits": "There is no silicon channel, gate metal or fixed charge, and the layer was put at the interface by hand. The potentials have no explicit long-range electrostatics. PET-MAD's energies favour large dipoles more than r²SCAN's do, so it probably exaggerates differences between layers. The slab's free faces can set its gap. The melt's height is fixed by an assumed volume for each oxide, which the added thickness mostly repeats.", "note": "This is one small glass. Its step scatters from glass to glass by 0.6 to 1.2 V, depending on the layer, so only the mean of many is a prediction. A state's shares are of its weight inside VASP's PAW spheres, and another division would give other shares.", "zero_of_the_shifts": "The blank only adds HfO₂ to HfO₂, which should shift nothing, yet its vacuum step lies 0.26 ± 0.05 V from that of the stack with no layer, for an unknown cause. So the zero of these shifts is unsure by about that much, and those from the blank were mostly more negative than the measured ones.", "threshold_shift_of_all_cells_V": {"mean": -0.922, "standard_error": 0.08, "cells": 127, "mean_from_the_stack_with_no_layer": -0.654}, "r2SCAN": {"vacuum_step_hafnia_less_silica_eV": 0.092, "slab_gap_eV": 3.568, "highest_filled_state_shares": {"O": 0.9, "Si": 0.0, "Hf": 0.03, "Ba": 0.0, "Yb": 0.07}, "lowest_empty_state_shares": {"O": 0.53, "Si": 0.43, "Hf": 0.0, "Ba": 0.02, "Yb": 0.01}, "threshold_shift_V": -1.147, "largest_force_left_eV_per_angstrom": 0.199, "dopants": {"Ba": {"effective_coordination_number": 4.71, "oxygen_bond_angstrom": 2.717, "share_of_its_oxygens_on_Si": 0.52, "share_of_its_oxygens_on_Hf": 0.52}, "Yb": {"effective_coordination_number": 4.89, "oxygen_bond_angstrom": 2.183, "share_of_its_oxygens_on_Si": 0.35, "share_of_its_oxygens_on_Hf": 0.7}}, "Si_O_Si_bridges": 42, "oxygens_on_one_Si": 12, "O_O_bonds": 0}, "structure_from_the_learned_potentials": {"cell_angstrom": [10.5, 10.5, 30.0], "elements": "O Si O O O Si Si Si Si O O Si O O Si O O Si O O O Si O O O O O Si Si Si O O O O O Si O Si O Si O O O Si Si O O O Si Si O O Si O Si O O O O O O Si O O Si O O O O O O Si Hf O O Hf O Hf O Hf O O Hf O Hf O O O O O Hf Hf Hf O O Hf O O O Hf O Hf O Hf O O O O Hf Hf Hf Hf O Hf O O O Hf O O O O O Hf O Hf O O O O Hf O O O O Hf O O O O O Hf O O Ba O Ba Ba O O Yb O Yb Ba Yb Yb O O O O O O", "tags": "000101101000011110101101111000110100010111000001100111101000011001010111222211211122221111112221221122221111221112222112212122111112211121222211111111111111111111", "positions_angstrom": [[9.705, 2.914, 5.544], [5.353, 4.503, 6.955], [2.316, 9.972, 6.069], [7.506, 4.572, 15.413], [0.91, 6.389, 7.884], [8.599, 5.491, 11.945], [6.554, 9.752, 11.383], [0.956, 6.766, 6.285], [1.531, 8.354, 11.438], [6.154, 0.969, 8.15], [7.594, 1.298, 5.982], [10.492, 2.656, 8.694], [0.578, 3.699, 7.599], [7.245, 8.791, 10.25], [7.365, 6.04, 14.849], [1.624, 9.804, 10.58], [3.768, 1.522, 15.146], [9.18, 1.547, 6.32], [5.284, 10.449, 10.533], [6.654, 5.392, 6.575], [5.102, 4.146, 10.836], [3.64, 0.132, 16.017], [1.204, 1.643, 9.072], [2.777, 8.461, 12.4], [8.005, 6.074, 13.312], [7.529, 4.419, 11.343], [10.038, 4.788, 12.274], [7.882, 5.614, 7.581], [3.874, 9.891, 6.605], [2.011, 6.292, 9.07], [1.438, 2.872, 12.124], [6.262, 6.373, 10.141], [5.508, 2.968, 6.438], [1.649, 7.075, 10.4], [10.183, 0.298, 5.971], [0.75, 9.684, 6.534], [4.953, 0.424, 5.903], [7.606, 7.292, 9.839], [9.308, 1.839, 7.919], [4.033, 3.762, 9.626], [9.787, 0.328, 10.25], [5.888, 6.801, 14.66], [0.666, 5.363, 5.462], [6.073, 1.426, 6.585], [3.725, 6.947, 6.768], [9.153, 5.271, 6.736], [5.13, 4.514, 8.576], [2.667, 4.712, 9.543], [0.007, 3.331, 11.627], [10.303, 4.247, 6.277], [4.221, 5.457, 6.31], [10.206, 3.512, 10.017], [0.718, 0.118, 9.496], [6.104, 7.086, 17.636], [6.542, 4.73, 10.079], [3.804, 10.355, 8.169], [9.326, 2.3, 12.063], [2.442, 7.147, 5.832], [4.506, 8.368, 6.53], [0.769, 9.697, 8.167], [0.193, 8.203, 6.068], [9.214, 0.74, 11.743], [7.627, 0.407, 11.733], [7.91, 7.113, 8.231], [4.909, 0.551, 9.119], [0.11, 8.139, 12.177], [7.689, 4.542, 8.802], [4.125, 2.122, 9.471], [3.37, 6.848, 8.364], [5.811, 9.075, 12.615], [8.755, 6.647, 10.784], [9.906, 9.003, 13.409], [0.976, 6.567, 24.099], [0.968, 2.565, 22.531], [0.976, 5.09, 22.715], [4.474, 1.313, 24.112], [10.048, 8.95, 20.711], [6.349, 0.25, 18.181], [2.726, 5.416, 24.532], [0.881, 2.104, 20.467], [8.258, 1.256, 18.516], [0.983, 5.941, 19.634], [6.224, 3.976, 23.005], [6.226, 0.165, 24.538], [0.973, 1.31, 24.111], [7.972, 10.344, 22.717], [4.957, 9.5, 19.164], [9.785, 4.938, 17.198], [2.667, 8.96, 20.918], [4.447, 9.358, 15.496], [2.504, 4.566, 18.84], [4.573, 2.592, 20.436], [7.975, 6.566, 24.102], [4.471, 7.814, 22.524], [0.974, 10.345, 22.71], [9.615, 5.05, 19.11], [2.723, 2.607, 24.486], [7.97, 2.566, 22.526], [9.58, 1.188, 20.701], [7.901, 7.869, 17.625], [6.227, 7.856, 24.479], [7.974, 1.315, 24.11], [4.475, 10.341, 22.723], [2.724, 3.974, 23.01], [2.003, 10.359, 16.161], [6.123, 1.374, 20.023], [7.624, 9.324, 19.149], [3.633, 6.114, 18.57], [6.224, 9.228, 23.007], [9.723, 9.231, 22.996], [4.434, 2.964, 16.608], [1.076, 8.562, 16.531], [8.519, 6.674, 19.165], [4.475, 6.561, 24.107], [2.718, 7.859, 24.477], [9.717, 2.61, 24.488], [7.97, 7.816, 22.517], [1.122, 7.82, 20.318], [0.751, 3.265, 18.883], [9.725, 5.421, 24.529], [4.474, 5.09, 22.716], [2.926, 1.266, 20.371], [9.725, 7.861, 24.467], [3.12, 10.065, 19.263], [4.471, 2.562, 22.526], [2.723, 9.227, 23.002], [4.567, 4.697, 15.841], [7.98, 3.832, 18.87], [9.862, 8.892, 17.616], [0.881, 0.614, 18.9], [7.919, 2.492, 20.319], [9.726, 0.166, 24.527], [6.225, 5.415, 24.53], [9.685, 3.761, 20.888], [2.133, 6.971, 16.13], [9.447, 10.208, 19.209], [2.72, 0.164, 24.53], [2.742, 3.835, 20.781], [7.974, 5.093, 22.714], [0.977, 7.815, 22.513], [6.221, 2.607, 24.481], [9.722, 3.978, 23.011], [6.19, 3.809, 20.93], [6.224, 2.045, 16.944], [4.589, 6.742, 12.417], [7.061, 9.637, 16.653], [5.771, 6.624, 20.081], [0.571, 4.867, 15.125], [2.376, 3.537, 16.942], [8.153, 7.201, 15.689], [4.303, 6.64, 16.582], [8.338, 8.9, 13.514], [1.075, 1.861, 17.112], [2.792, 0.79, 12.68], [6.618, 8.878, 14.719], [8.201, 3.159, 16.815], [10.012, 2.422, 16.008], [1.865, 8.597, 18.547], [4.29, 3.421, 18.649], [0.212, 8.685, 14.752], [3.957, 0.701, 17.549], [10.195, 0.046, 12.85]]}, "structure_after_r2SCAN": {"cell_angstrom": [10.5, 10.5, 30.0], "elements": "O Si O O O Si Si Si Si O O Si O O Si O O Si O O O Si O O O O O Si Si Si O O O O O Si O Si O Si O O O Si Si O O O Si Si O O Si O Si O O O O O O Si O O Si O O O O O O Si Hf O O Hf O Hf O Hf O O Hf O Hf O O O O O Hf Hf Hf O O Hf O O O Hf O Hf O Hf O O O O Hf Hf Hf Hf O Hf O O O Hf O O O O O Hf O Hf O O O O Hf O O O O Hf O O O O O Hf O O Ba O Ba Ba O O Yb O Yb Ba Yb Yb O O O O O O", "tags": "000101101000011110101101111000110100010111000001100111101000011001010111222211211122221111112221221122221111221112222112212122111112211121222211111111111111111111", "positions_angstrom": [[9.705, 2.914, 5.544], [5.353, 4.503, 6.955], [2.316, 9.972, 6.069], [7.834, 4.485, 15.337], [0.91, 6.389, 7.884], [8.647, 5.504, 11.914], [6.584, 9.744, 11.364], [0.956, 6.766, 6.285], [1.63, 8.354, 11.412], [6.154, 0.969, 8.15], [7.594, 1.298, 5.982], [10.492, 2.656, 8.694], [0.578, 3.699, 7.599], [7.282, 8.814, 10.206], [7.587, 5.972, 14.847], [1.701, 9.809, 10.566], [4.149, 1.479, 15.043], [9.18, 1.547, 6.32], [5.319, 10.446, 10.522], [6.654, 5.392, 6.575], [5.13, 4.133, 10.822], [3.944, 0.125, 15.95], [1.204, 1.643, 9.072], [2.886, 8.412, 12.364], [8.036, 6.1, 13.253], [7.571, 4.421, 11.335], [10.083, 4.809, 12.242], [7.882, 5.614, 7.581], [3.874, 9.891, 6.605], [2.011, 6.292, 9.07], [1.468, 2.912, 12.138], [6.284, 6.38, 10.159], [5.508, 2.968, 6.438], [1.652, 7.076, 10.384], [10.183, 0.298, 5.971], [0.75, 9.684, 6.534], [4.953, 0.424, 5.903], [7.624, 7.306, 9.836], [9.308, 1.839, 7.919], [4.037, 3.756, 9.628], [9.823, 0.303, 10.261], [6.104, 6.752, 14.735], [0.666, 5.363, 5.462], [6.073, 1.426, 6.585], [3.725, 6.947, 6.768], [9.153, 5.271, 6.736], [5.13, 4.514, 8.576], [2.673, 4.709, 9.538], [0.034, 3.346, 11.624], [10.303, 4.247, 6.277], [4.221, 5.457, 6.31], [10.22, 3.517, 10.011], [0.757, 0.109, 9.508], [6.479, 7.026, 17.617], [6.562, 4.736, 10.097], [3.804, 10.355, 8.169], [9.355, 2.303, 12.041], [2.442, 7.147, 5.832], [4.506, 8.368, 6.53], [0.769, 9.697, 8.167], [0.193, 8.203, 6.068], [9.244, 0.736, 11.744], [7.662, 0.393, 11.743], [7.91, 7.113, 8.231], [4.909, 0.551, 9.119], [0.213, 8.172, 12.157], [7.689, 4.542, 8.802], [4.13, 2.125, 9.426], [3.37, 6.848, 8.364], [5.935, 8.993, 12.604], [8.794, 6.654, 10.749], [10.058, 9.021, 13.408], [1.476, 6.437, 23.965], [1.468, 2.435, 22.397], [1.476, 4.96, 22.581], [4.974, 1.183, 23.978], [10.54, 8.836, 20.58], [6.822, 0.19, 18.107], [3.226, 5.286, 24.397], [1.314, 1.985, 20.374], [8.736, 1.176, 18.403], [1.388, 5.842, 19.508], [6.723, 3.846, 22.871], [6.726, 0.035, 24.404], [1.472, 1.18, 23.977], [8.472, 10.214, 22.583], [5.349, 9.53, 18.957], [10.154, 4.829, 17.11], [3.135, 8.846, 20.779], [4.746, 9.302, 15.549], [2.921, 4.464, 18.771], [5.03, 2.488, 20.328], [8.474, 6.436, 23.968], [4.971, 7.684, 22.39], [1.474, 10.215, 22.576], [10.028, 4.958, 19.019], [3.223, 2.477, 24.352], [8.469, 2.436, 22.392], [10.031, 1.069, 20.6], [8.275, 7.793, 17.57], [6.726, 7.726, 24.345], [8.473, 1.185, 23.976], [4.975, 10.211, 22.588], [3.224, 3.844, 22.876], [2.297, 10.347, 15.944], [6.591, 1.295, 19.928], [8.058, 9.26, 19.073], [4.003, 6.044, 18.549], [6.724, 9.098, 22.873], [10.223, 9.101, 22.862], [4.824, 2.907, 16.54], [1.433, 8.537, 16.425], [8.931, 6.573, 19.064], [4.975, 6.431, 23.972], [3.218, 7.729, 24.342], [10.216, 2.48, 24.354], [8.47, 7.686, 22.383], [1.598, 7.71, 20.194], [1.195, 3.168, 18.805], [10.225, 5.291, 24.395], [4.973, 4.96, 22.582], [3.363, 1.19, 20.287], [10.224, 7.731, 24.332], [3.501, 10.013, 19.158], [4.971, 2.432, 22.392], [3.223, 9.097, 22.868], [4.959, 4.668, 15.868], [8.418, 3.734, 18.784], [10.247, 8.78, 17.532], [1.323, 0.508, 18.804], [8.382, 2.383, 20.217], [10.225, 0.036, 24.393], [6.724, 5.285, 24.396], [10.151, 3.644, 20.768], [2.448, 6.939, 15.996], [9.891, 10.104, 19.124], [3.219, 0.034, 24.396], [3.24, 3.76, 20.688], [8.474, 4.963, 22.58], [1.476, 7.685, 22.379], [6.721, 2.477, 24.346], [10.222, 3.848, 22.876], [6.659, 3.693, 20.813], [6.602, 1.945, 16.875], [4.703, 6.688, 12.538], [7.445, 9.554, 16.591], [6.216, 6.401, 20.045], [0.891, 4.842, 15.052], [2.775, 3.496, 16.846], [8.444, 7.116, 15.636], [4.647, 6.621, 16.596], [8.499, 8.89, 13.49], [1.478, 1.836, 17.047], [2.539, 0.735, 12.977], [6.827, 8.827, 14.718], [8.601, 3.061, 16.73], [10.432, 2.37, 15.872], [2.282, 8.537, 18.395], [4.707, 3.337, 18.556], [0.457, 8.745, 14.698], [4.119, 0.749, 17.463], [10.274, 0.086, 12.844]]}, "run_times": ["melt and quench of 2 cells with the learned potential PET-MAD, 64 runs (162 atoms): 2,030 to 5,521 s each on 4 vCPUs (AMD EPYC, Intel Xeon).", "r²SCAN relaxation in VASP, 128 runs (162 atoms): 865 to 6,816 s each on 16 vCPUs (AMD EPYC, Intel Xeon).", "HSE06 single point in VASP, 4 runs (162 atoms): 1,138 to 2,024 s each on 16 vCPUs (AMD EPYC, Intel Xeon)."]}